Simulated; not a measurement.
{"formula": "AlSiCN", "space_group": "P3m1", "property": "surface energy and band edges", "of": {"face": "(1 0 -1 0)", "terminations": ["AlC, with SiN at 0.89 Å beneath it as cut", "SiN, with AlC at 0.89 Å beneath it as cut"]}, "method": {"name": "r²SCAN on a slab", "program": "dft"}, "notes": ["The cut breaks 6.4 Al–N (1.90 Å) and 6.4 Si–C (1.87 Å) bonds per nm², for the two new faces together.", "The slab's two sides differ, so its energy and stress are their means, and any pair of numbers is in the order of the terminations.", "The slab is bare and stoichiometric. A learned potential (PET-OMat) chose its cut.", "The remaining notes are on the crystal's structure and ground state.", "The gap in r²SCAN is typically 20 to 30% too narrow, by our tests."], "caution": "Some of these results are doubtful; see the notes after them.", "values": {"mean_surface_energy_J_per_m2": null, "ionisation_energy_eV": null, "electron_affinity_eV": null}, "structure": {"cell": {"a": 3.091, "c": 5.022}, "sites": [["Al", "1a", 0, 0, 0], ["Si", "1b", "1/3", "2/3", 0.4894], ["C", "1a", 0, 0, 0.6011], ["N", "1b", "1/3", "2/3", 0.1293]], "relaxed_in": "r²SCAN", "starting_structure": "a calculated one from the Materials Project", "slab": {"atoms": 32, "thickness_A": 21.4, "surface_cell": {"a": 3.09, "b": 5.02, "gamma": 90.0}}}, "ground_state": {"method": "r²SCAN", "program": "dft", "energy_above_hull_meV_per_atom": 38, "magnetic_order": "none"}, "notes_on_the_results": {"notes": ["As cut, the slab has an electric field inside, from a polar cut or from charge that passes between its sides, and it wasn't relaxed. Another termination of this face needn't have one. Such a field tilts a slab's levels, and makes its energy depend on its thickness. So its figures are unreliable, and none is given as a value."], "on_the_method": {"known_error": "None applies, since it gives no value."}}, "run_times": {"this_property": ["The learned potential PET-OMat, first guess at the structure, which DFT may not use (4 atoms): 9 s on 4 vCPUs (Intel Xeon).", "The learned potential PET-OMat, screening and relaxations of candidate slabs, 5 runs (at most 128 atoms): from 24 s (1 face) to 3.6 min (12 faces) on 16 vCPUs, summing to 7.2 min.", "r²SCAN single point, 10 runs: from 4 s (4 atoms, 252 k-points) to 42 s (32 atoms, 28 k-points, cell with vacuum) on 4 vCPUs, summing to 3.2 min.", "r²SCAN single point, 15 runs: from 15 s (44 atoms, 16 k-points, cell with vacuum) to 78 s (80 atoms, 90 k-points, cell with vacuum) on 16 vCPUs, summing to 9.2 min.", "r²SCAN single point, 4 runs: from 4 s (4 atoms, 256 k-points) to 49 s (4 atoms, 4,950 k-points) on 4 vCPUs, summing to 2.0 min.", "r²SCAN relaxation in a fixed cell, 4 runs (cell with vacuum): from 10 s (44 atoms, 12 k-points, 4 steps) to 43 s (28 atoms, 84 k-points, 3 steps) on 16 vCPUs, summing to 1.8 min.", "HSE06 single point with band energies (4 atoms, 144 k-points, bands at 3 k-points): 6 s on 16 vCPUs (Intel Xeon).", "r²SCAN single point with band energies, 2 runs (4 atoms, bands at 1 k-point): 3 s (196 k-points) and 5 s (144 k-points) on 4 vCPUs.", "r²SCAN single point with band energies (44 atoms, 16 k-points, bands at 38 k-points, cell with vacuum): 18 s on 16 vCPUs (AMD EPYC).", "HSE06 single point, 2 runs (28 atoms, cell with vacuum): 11 s (9 k-points) and 29 s (28 k-points) on 16 vCPUs (AMD EPYC).", "r²SCAN relaxation in a fixed cell (28 atoms, 12 k-points, cell with vacuum, 5 steps): 26 s on 4 vCPUs (Intel Xeon Platinum 8488C).", "Together these used 5.5 vCPU-hours.", "These runs were for 7 cuts of its faces together."]}}